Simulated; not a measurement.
{"formula": "La3Rh8Pd", "space_group": "R-3m", "property": "optical response and colour of a metal", "method": {"name": "r²SCAN", "program": "dft", "known_error": "In our tests on 21 metals, its reflectance near 633 nm missed the measured one by 4 percentage points in the median, but by 19 to 28 in copper, TiN and AuAl₂, and in an earlier test by 38 in VN."}, "notes": ["The spectrum is that of independent particles, without local fields or spin–orbit coupling. The free electrons' damping isn't calculated, but taken as 0.1 eV. The transitions between bands are smeared by 0.1 eV, and their lifetimes, which would smooth peaks and dips, are left out.", "A reflectance is a flat surface's at normal incidence, and the colour is that of its mirror reflection in daylight. They and ε are means over polarisations. The film is free-standing and has that mean ε, and the sunlight is AM1.5G. The sphere is far smaller than the wavelength, and a value for a range is a mean over photon energy.", "r²SCAN misplaces the f levels of La, so the transitions from or to them are unreliable.", "The lowest plasmon is taken as the first energy at which ε₁ rises through zero with an ε₂ under 2, or under 5 if that zero is sharp. The strongest peak of energy loss can lie far higher. Over 8 eV ε₁ often grazes zero, so the plasmon can be many eV wide, and another zero could have counted. Its energy hasn't been tested against measurement."], "values": {"unscreened_plasma_energy_of_free_electrons_eV": 3.71, "least_unscreened_plasma_energy_over_polarisations_eV": 2.72, "polarisation_of_plasmon_and_onset": "across c", "lowest_plasmon_eV": 10.15, "interband_onset_eV": null, "reflectance_percent": {"450 nm": 57, "550 nm": 63, "633 nm": 66, "650 nm": 67}, "permittivity_at_633_nm": {"ε1": -10, "ε2": 29}, "interband_ε2": {"0.5 eV": 77, "0.75 eV": 46, "1 eV": 45, "1.25 eV": 44, "1.5 eV": 43, "2 eV": 28, "3 eV": 16, "5 eV": 8.4}, "plasmonic_quality_−ε1/ε2_at_633_nm": 0.36, "colour_CIELAB": {"L*": 83, "a*": 1, "b*": 5, "C*": 5}, "sunlight_absorbed_by_an_opaque_piece_percent": 36, "daylight_through_a_10_nm_film_percent": 18, "width_of_hyperbolic_range_eV": 0.0, "absorption_of_a_small_sphere_in_water_um2_per_um3": {"400 to 700 nm": 13, "700 to 1350 nm": 3.3}, "mean_interband_ε2_from_800_to_2500_nm": 48}, "structure": {"cell": {"a": 5.33, "c": 26.64}, "sites": [["La", "3a", 0, 0, 0], ["La", "6c", 0, 0, 0.1369], ["Rh", "6c", 0, 0, 0.3324], ["Rh", "18h", 0.1664, 0.8336, 0.253], ["Pd", "3b", 0, 0, 0.5]], "relaxed_in": "r²SCAN", "starting_structure": "a guess, made by putting other elements into another crystal's structure, and relaxing or resizing it with learned potentials"}, "ground_state": {"method": "r²SCAN", "program": "dft", "energy_above_hull_meV_per_atom": 9, "magnetic_order": "none"}, "notes_on_the_results": {"notes": ["The free electrons' plasma energy is 3.71 eV (4.1 across c and 2.7 along c). The plasmon is given for light polarised across c, where the crystal conducts best. With the transitions between bands, the lowest plasmon lies at 10.15 eV, where that polarisation's ε₁ rises through zero and ε₂, with the free electrons' part, is 0.91.", "For light polarised across c, the ε₂ of the transitions between bands is already over 1 at 0.3 eV, the lowest energy that is looked at, so no onset is given. A clear window, in which it stays under 1 just above the plasmon, is looked for only where the plasmon lies under 5 eV.", "At 633 nm, depending on the polarisation, it reflects 64% across c and 71% along c, a contrast of 7 points.", "The absorption of a small sphere of it in water has no strong, clear peak between 0.5 and 5 eV, but rises to 65 μm² per μm³ by 5 eV. The sphere's plasmon needs ε₁ near −3.5 and a small ε₂.", "From 0.75 eV to 1.60 eV, ε₁ is negative for one polarisation and positive for another. But to count as hyperbolic it has to be larger in size than ε₂ in both, and no such range is 0.05 eV wide. Within that stretch it comes nearest at 0.81 eV, where ε is −11 + 50i across c and 9.0 + 39i along c."]}, "run_times": {"this_property": ["r²SCAN single point with independent-particle optics (12 atoms, 256 k-points, 241 bands, k·p interpolation between the k-points): 2.7 min on 4 vCPUs (AMD EPYC)."]}}